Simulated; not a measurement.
{"formula": "YbSe", "space_group": "Fm-3m", "property": "optical response and colour of a metal", "method": {"name": "r²SCAN+rVV10", "program": "dft", "known_error": "In our tests on 21 metals, its reflectance near 633 nm missed the measured one by 4 percentage points in the median, but by 19 to 28 in copper, TiN and AuAl₂, and in an earlier test by 38 in VN."}, "notes": ["The spectrum is that of independent particles, without local fields or spin–orbit coupling. The free electrons' damping isn't calculated, but taken as 0.1 eV. The transitions between bands are smeared by 0.1 eV, and their lifetimes, which would smooth peaks and dips, are left out.", "A reflectance is a flat surface's at normal incidence, and the colour is that of its mirror reflection in daylight. They and ε are means over polarisations. The film is free-standing and has that mean ε, and the sunlight is AM1.5G. The sphere is far smaller than the wavelength, and a value for a range is a mean over photon energy. The dip is the lowest clear local minimum from 390 to 750 nm, and its place is only rough.", "Correlation, which makes the electrons of a narrow f band heavier, is left out, so the real plasma energies are probably lower. r²SCAN+rVV10 misplaces the f levels of Yb, so the transitions from or to them are unreliable.", "The lowest plasmon is taken as the first energy at which ε₁ rises through zero with an ε₂ under 2, or under 5 if that zero is sharp. The strongest peak of energy loss can lie far higher. Over 8 eV ε₁ often grazes zero, so the plasmon can be many eV wide, and another zero could have counted. Its energy hasn't been tested against measurement.", "The remaining notes are on the crystal's structure and ground state.", "r²SCAN binds trivalent Yb too weakly, by about 0.6 eV for each Yb atom beyond its usual error, and divalent YbCl₂ by 0.4, in our tests against measurement."], "caution": "Some of these results are doubtful; see the notes after them.", "values": {"unscreened_plasma_energy_of_free_electrons_eV": 1.23, "lowest_plasmon_eV": 12.43, "interband_onset_eV": null, "reflectance_percent": {"450 nm": 16, "550 nm": 15, "633 nm": 20, "650 nm": 21}, "permittivity_at_633_nm": {"ε1": 2.8, "ε2": 3.9}, "dip_in_reflectance": {"wavelength_nm": 510, "reflectance_percent": 15}, "interband_ε2": {"0.5 eV": 27, "0.75 eV": 15, "1 eV": 9.4, "1.25 eV": 6.7, "1.5 eV": 5.4, "2 eV": 3.7, "3 eV": 2.2, "5 eV": 5.9}, "colour_CIELAB": {"L*": 47, "a*": 6, "b*": 0, "C*": 6}, "sunlight_absorbed_by_an_opaque_piece_percent": 73, "daylight_through_a_10_nm_film_percent": 73, "absorption_of_a_small_sphere_in_water_um2_per_um3": {"400 to 700 nm": 11, "700 to 1350 nm": 12}, "mean_interband_ε2_from_800_to_2500_nm": 12}, "structure": {"cell": {"a": 5.783}, "sites": [["Yb", "4a", 0, 0, 0], ["Se", "4b", 0.5, 0.5, 0.5]], "relaxed_in": "r²SCAN+rVV10", "starting_structure": "a measured one from the Crystallography Open Database"}, "measured": ["The measured band gap is about 1.5 eV, from 4f to 5d states, at an unstated temperature, by optical absorption, on a film, taken here to be of the form with space group Fm-3m (Narayanamurti et al., Physical Review B, 1974).", "A measured gap includes the effects of vibrations and of spin–orbit coupling, which usually narrow it, and an optical one is lower again by the exciton's binding. Where the gap is indirect, a value that isn't said to be direct or indirect may be the lowest direct gap."], "ground_state": {"method": "r²SCAN+rVV10", "program": "dft", "energy_above_hull_meV_per_atom": 0, "magnetic_order": "none"}, "notes_on_the_results": {"notes": ["A gap has been measured in this crystal, though the bands that are used here have none. So it may really be no metal, and the results hold only for the calculated state.", "The mean ε₁ first rises through zero at 0.20 eV, but with an ε₂ of 49 that is too damped to count as a plasmon. The lowest zero that is sharp, or has little loss, is the plasmon at 12.43 eV.", "Up to 8 eV, the mean ε₂ of the transitions between bands has a local peak of 8.8 at 7.0 eV. It is already over 1 at 0.3 eV, the lowest energy that is looked at, so no onset is given. A clear window, in which it stays under 1 just above the plasmon, is looked for only where the plasmon lies under 5 eV.", "Between 0.5 and 5 eV, a small sphere of it in water absorbs with its most prominent peak at 1.91 eV, where its cross-section for each volume is 15 μm² per μm³ and ε is 2.8 + 4.1i. By 5 eV that cross-section has risen further, to 27. The sphere's plasmon needs ε₁ near −3.5 and a small ε₂.", "The remaining notes are on the crystal's structure and ground state.", "r²SCAN puts ytterbium's filled 4f states too high, which often closes a gap. In that functional the crystal's electrons nearly fill whole bands, so the real one may well be a semiconductor.", "Spin–orbit coupling takes the ground state's density of states at the Fermi level from 0.47 to 1.53 per eV per atom. So large a change may come from a sharp peak, and is then unreliable."]}, "run_times": {"this_property": ["r²SCAN+rVV10 single point with independent-particle optics (2 atoms, 11×11×11 k-mesh, 20 empty bands): 44 s on 4 vCPUs (AMD EPYC)."]}}